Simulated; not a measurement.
{"formula": "CsLi2AcSb2", "space_group": "P-3m1", "property": "orbital make-up of the electronic states", "method": {"name": "r²SCAN+rVV10, with Löwdin's projections of the states", "program": "our DFT code", "known_error": "In our tests on 61 crystals, our DFT code and VASP agreed within 0.05 eV on a centre and 1 point on a share nine times in ten, but another choice of orbitals often changes a share by 10 to 60% of itself, and typically moves a centre by 0.1 eV, or by 0.3 for an early metal's d and 0.7 for a metal's p."}, "notes": ["Our DFT code projects the states on free atoms' orbitals, made orthogonal by Löwdin's method, and our own script averages over energy, so counts and shares are approximate.", "A shell's centre is the mean energy of the middle 80% of its filled states, over all its element's atoms, and its marks are the means around their 10% and 90% points. Its count includes its share of the bonds, so a formally empty shell has one too.", "Energies are from the valence-band top, and states are counted down to −12 eV, or −17 for Cs 5p, Ac 6d, Sb 5s and Sb 5p. A shell may have gaps between its marks, so its centre is a mean and needn't be a level. Weight in a distant band can pull a mark far out, and the centre too.", "The shares of the highest filled and the lowest empty state are means over any states that are degenerate with them. Those within 0.3 eV can differ, since a flatter band nearby can outweigh that state.", "The rest of the states lies in shells that aren't named, such as most elements' outer s, or in no orbital, as between the atoms. Most metals' empty p shells aren't projected on, so their neighbours' counts and shares take in part of that weight.", "The empty d shell of Cs isn't projected on, so the other atoms' shares take in part of that weight.", "The d shell of Ac is wide enough to take in part of the neighbours' states, so its weight in the filled states can be too high.", "The f shell of Ac is empty in the free atom, so its count is mixed in from other states, and its weight in the filled states depends much on the projection.", "These states are calculated without spin–orbit coupling, which would split Cs 5p and Sb 5p.", "The remaining notes are on the crystal's structure and ground state.", "Without spin–orbit coupling, a narrow gap in r²SCAN+rVV10 of a compound of Sb, Te, Hg or Tl can be too wide as well as too narrow.", "With spin–orbit coupling a gap in r²SCAN+rVV10 is usually too narrow, so it needn't be nearer the real one than the gap without."], "values": {"filled_shells": {"Cs 5p": {"electrons_per_atom": 6.0, "centre_eV": -9.41, "lower_mark_eV": -9.6, "upper_mark_eV": -9.0}, "Ac 6d": {"electrons_per_atom": 2.0, "centre_eV": null, "lower_mark_eV": null, "upper_mark_eV": -0.8}, "Ac 5f": {"electrons_per_atom": 0.4, "centre_eV": -1.88, "lower_mark_eV": -8.0, "upper_mark_eV": -0.4}, "Sb 5s": {"electrons_per_atom": 1.6, "centre_eV": -8.04, "lower_mark_eV": -8.6, "upper_mark_eV": -7.6}, "Sb 5p": {"electrons_per_atom": 4.3, "centre_eV": -1.23, "lower_mark_eV": -2.3, "upper_mark_eV": -0.5}}, "shares_within_0.3_eV_of_the_valence_band_top_percent": {"Sb 5p": 83, "Ac 5f": 7, "Ac 6d": 3, "the rest": 6}, "shares_within_0.3_eV_of_the_conduction_band_bottom_percent": {"Ac 6d": 69, "Sb 5p": 12, "Ac 5f": 2, "Sb 5s": 1, "the rest": 16}, "shares_of_the_highest_filled_state_percent": {"Sb 5p": 86, "Ac 5f": 11, "the rest": 3}, "shares_of_the_lowest_empty_state_percent": {"Ac 6d": 73, "Sb 5p": 12, "Sb 5s": 1, "the rest": 13}}, "structure": {"cell": {"a": 4.835, "c": 9.88}, "sites": [["Cs", "1a", 0, 0, 0], ["Li", "2d", "1/3", "2/3", 0.2724], ["Ac", "1b", 0, 0, 0.5], ["Sb", "2d", "1/3", "2/3", 0.7026]], "relaxed_in": "r²SCAN+rVV10", "starting_structure": "a calculated one from the Alexandria database"}, "ground_state": {"method": "r²SCAN+rVV10", "program": "our DFT code", "energy_above_hull_meV_per_atom": 0, "magnetic_order": "none"}, "notes_on_the_results": {"notes": ["Part of Ac 6d lies far down, among the s bands, which pull its lower mark down to −8.0 eV, and can pull its centre too, which comes out at −2.14 eV, so neither is given as a value.", "The highest energy at which Cs 5p holds most of the states is −9.24 eV, and the next band begins 0.50 eV above that."]}, "run_times": {"this_property": ["Our DFT code, r²SCAN+rVV10 single point with density of states (6 atoms, 108 k-points, 1,014-point k-mesh for the density of states): 11 s on 16 vCPUs (Intel Xeon)."]}}